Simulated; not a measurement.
{"formula": "BaCu2GeS4", "space_group": "P3_121", "property": "point defect", "of": {"defect": "La on Ba's site"}, "method": {"name": "HSE06 supercell at one k-point, with the atoms held where r²SCAN left them after a search in PBEsol, and corrected for its size", "program": "VASP 6.6.1, with our DFT code for the band gap and the permittivities, and pydefect 0.10.1 for the correction"}, "notes": ["Charges from +1 to −1 were calculated, in a supercell of 72 atoms whose images lie 10.8 Å apart. There, at one mean-value k-point, away from Γ, VASP relaxed eleven defect structures with PBEsol, and then, with r²SCAN, the best at each charge that the defect held. A relaxation stops, often at its first step in the second functional, once it is predicted to gain under 4 meV more in the first or 8 meV in the second, and that gain is counted. One that runs out of steps may have up to 50 meV left. The size correction (after Kumagai and Oba) uses a static permittivity of 10.3 to 10.4 by axis.", "This La has its usual valence at a charge of +1, so at −1 the last electrons may be trapped on the host's atoms beside it. Only the nearest neighbours are listed, so longer bonds may be left out.", "The remaining notes are on the crystal's structure and ground state.", "A measured crystal that otherwise matches it is reported with a distortion to a lower symmetry, which the calculated one lacks.", "r²SCAN puts Cu's and Ag's filled d levels too high, so such a compound's gap is typically 0.6 to 1.1 eV too narrow, and can close."], "caution": "Some of these results are doubtful; see the notes after them.", "values": {"host_band_gap_eV": 2.39, "stable_charges": [1, -1], "transition_levels": [{"charges": "+1/-1", "above_valence_band_eV": 2.08, "below_conduction_band_eV": 0.31}]}, "structure": {"cell": {"a": 6.229, "c": 15.446}, "sites": [["Ba", "3a", 0.4318, 0, "1/3"], ["Cu", "6c", 0.0684, 0.4218, 0.4221], ["Ge", "3b", 0.2886, 0, "5/6"], ["S", "6c", 0.0461, 0.5306, 0.0528], ["S", "6c", 0.0944, 0.7632, 0.498]], "relaxed_in": "r²SCAN", "starting_structure": "a measured one from the Crystallography Open Database"}, "ground_state": {"method": "r²SCAN", "program": "our DFT code", "energy_above_hull_meV_per_atom": 0, "magnetic_order": "none"}, "notes_on_the_results": {"notes": ["VASP then ran HSE06 on three of the defect's structures and on the perfect cell, with the atoms held. Those are the states that were stable in r²SCAN or might become so, with any other spin that lay lowest in PBEsol but that neither of the two could hold, and the hybrid hasn't tested any other charge. The valence-band top is the perfect cell's highest level, moved by r²SCAN's step from its k-point to the true top, and the gap of 2.4 eV is HSE06's by our DFT code.", "As the Fermi level rises through the gap, the defect's charge goes from +1 to −1. (+1/−1) lies 2.08 eV above the valence-band top and 0.31 eV below the conduction-band bottom. It takes more than one electron at once (negative U), and there the charge 0 lies 0.17 eV higher.", "Counting from the valence-band top, the study from r²SCAN's energies, in the same gap, has (+1/−1) at 2.00 eV.", "At a charge of +1, it has 8 S at 3.02 to 3.12 Å and 6 Cu at 3.42 to 3.81 Å, where Ba had 8 S at 3.16 to 3.25 Å and 6 Cu at 3.44 to 3.81 Å. At a charge of −1, it has 8 S at 2.67 to 3.16 Å and 6 Cu at 3.29 to 3.89 Å, where Ba had 8 S at 3.16 to 3.25 Å and 6 Cu at 3.44 to 3.81 Å, and one S atom has moved 0.9 Å towards the defect's site.", "Where La has a partly filled d or f shell, its levels are less sure, since its structures and spins come from semilocal functionals, and a hybrid too can misplace such a shell. At a charge of −1 the extra electrons spread widely from each of the search's usual starting structures that settled in PBEsol, whose conduction band lies too low. So four distorted starting structures were relaxed again at a k-point where that band lies 0.17 eV higher. The lowest structure that kept those electrons localised was relaxed in r²SCAN at the usual k-point, and kept them there too.", "The remaining notes are on the crystal's structure and ground state.", "The crystal's relaxation began in space group P3_1 with 24 atoms in the primitive cell, and ended within 0.03 Å of the higher symmetry of space group P3_121."], "on_the_method": {"known_error": "Twenty donors' levels were 0.13 eV from measured ones on average, but the eight deeper than 0.1 eV were 0.3 off and the worst 1.2."}}, "run_times": {"this_property": ["Our DFT code, r²SCAN single point (24 atoms, 36 k-points): 27 s on 4 vCPUs (Intel Xeon Platinum 8259CL).", "Our DFT code, HSE06 single point with band energies (24 atoms, 36 k-points, bands at 1 k-point): 4.3 min on 16 vCPUs (AMD EPYC).", "Our DFT code, r²SCAN single point with band energies (24 atoms, 50 k-points, bands at 4 k-points): 38 s on 4 vCPUs (Intel Xeon Platinum 8488C).", "Our DFT code, r²SCAN DFPT Γ-point phonons, permittivity and Born charges with their ground state (24 atoms, 50 k-points, further k-points of its own for the field's response): 4.0 min on 16 vCPUs (AMD EPYC).", "pydefect, finite-size charge corrections, 19 runs: 2 to 4 s each on 4 vCPUs, summing to 49 s.", "Its runs, timed or not, include those on the perfect crystal, and the semilocal search for the defect's structures."]}}